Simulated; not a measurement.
{"material": "amorphous SiO₂/largely crystalline HfO₂ with an oxide layer of 75% Mo and 25% Gd", "family": "dipole layers between amorphous silica and largely crystalline hafnia", "design": {"dopant": "Mo", "codopant": "Gd", "share": 25}, "added_cations_1e14_per_cm2": {"Gd": 1.81, "Mo": 5.44}, "method": "Learned potentials made this structure. NEP89 quenched the two films, and PET-MAD relaxed them, and then, with every mass set to 25 u, melted the middle of the stack at 5000 K, held it at 3200 K for 4.5 ps, cooled it to 1400 K in 9 ps and then to 100 K, and relaxed it. r²SCAN in VASP at 420 eV (PAW, Γ point, dipole correction) then relaxed it for up to 12 steps, towards 0.12 eV/Å. Atoms tagged 0 stayed where the potentials put them, and those tagged 2 moved as one body. A threshold shift is the vacuum step of a blank, which is the same stack with a layer of HfO₂, less this stack's. The learned potential is poor for open 4f shells, so it melted Y in place of Gd, and only the DFT relaxation tells the two apart. There Gd is trivalent, with its 4f electrons held in the core, so their levels are left out of the gap. Our DFT code has no PAW file of Eu, Gd or Yb with 4f in the core, so VASP calculated these cells. The undoped ones are our DFT code's.", "check_against_measurements": "This method missed its check: for six elements, differences between mean shifts were 0.32 V off, where 0.25 was allowed and predicting no change gives 0.44. That supports a large change's direction, and not its size. The other quantities are unchecked. Measured with Gd alone, in other stacks: about −0.35 V from a cap of unknown dose, though +0.11 V without the gate's silicon overlayer (Caraveo-Frescas et al., Applied Physics Letters, 2012). No measured shift was compared for Mo.", "limits": "There is no silicon channel, gate metal or fixed charge, and the layer was put at the interface by hand. The potentials have no explicit long-range electrostatics. PET-MAD's energies favour large dipoles more than r²SCAN's do, so it probably exaggerates differences between layers. The slab's free faces can set its gap. The melt's height is fixed by an assumed volume for each oxide, which the added thickness mostly repeats.", "note": "This is one small glass. Its step scatters from glass to glass by 0.6 to 1.2 V, depending on the layer, so only the mean of many is a prediction. A state's shares are of its weight inside VASP's PAW spheres, and another division would give other shares.", "zero_of_the_shifts": "The blank only adds HfO₂ to HfO₂, which should shift nothing, yet its vacuum step lies 0.26 ± 0.05 V from that of the stack with no layer, for an unknown cause. So the zero of these shifts is unsure by about that much, and those from the blank were mostly more negative than the measured ones.", "threshold_shift_of_all_cells_V": {"mean": -0.372, "standard_error": 0.076, "cells": 127, "mean_from_the_stack_with_no_layer": -0.111}, "r2SCAN": {"vacuum_step_hafnia_less_silica_eV": -1.729, "slab_gap_eV": 1.135, "highest_filled_state_shares": {"Si": 0.04, "O": 0.96, "Hf": 0.0, "Mo": 0.0, "Gd": 0.0}, "lowest_empty_state_shares": {"Si": 0.0, "O": 0.23, "Hf": 0.01, "Mo": 0.74, "Gd": 0.01}, "threshold_shift_V": 0.128, "largest_force_left_eV_per_angstrom": 0.229, "dopants": {"Gd": {"effective_coordination_number": 5.19, "oxygen_bond_angstrom": 2.272, "share_of_its_oxygens_on_Si": 0.09, "share_of_its_oxygens_on_Hf": 0.73}, "Mo": {"effective_coordination_number": 4.2, "oxygen_bond_angstrom": 1.811, "share_of_its_oxygens_on_Si": 0.27, "share_of_its_oxygens_on_Hf": 0.35}}, "Si_O_Si_bridges": 43, "oxygens_on_one_Si": 9, "O_O_bonds": 0}, "structure_from_the_learned_potentials": {"cell_angstrom": [10.5, 10.5, 30.0], "elements": "Si Si Si Si O Si O O O O O O O O Si O Si O O O O Si Si O Si O Si Si O Si O Si O O Si O O Si Si O Si O O O Si O Si O O O O O O O O Si O O O Si O O O O O O Si O O O Si O O O O Hf Hf Hf O O Hf O Hf O Hf O O Hf O O Hf Hf O O Hf Hf O O Hf Hf O O O O Hf O O Hf O Hf O O Hf O O O O O O O Hf O O O O Hf Hf O O O O O Hf Hf O O O O O O O O Hf Hf O O O O Mo O O O Mo Mo O Gd O O O Mo O O O O O Mo O Mo Gd O O O O", "tags": "10110101010010101001100110010000001010010001110011011111001011010101111012222222211112211112212111111122111221212121221211121121221112221212222211111111111111111111111111111", "positions_angstrom": [[8.179, 0.716, 14.131], [0.029, 0.477, 6.126], [5.474, 0.864, 10.13], [1.94, 2.323, 9.834], [0.359, 4.674, 5.487], [9.6, 2.862, 10.766], [9.82, 3.483, 7.509], [9.214, 1.528, 11.546], [0.684, 6.24, 7.697], [9.655, 8.662, 14.482], [0.181, 1.954, 5.475], [3.672, 9.9, 7.779], [10.381, 7.575, 9.874], [10.15, 7.222, 5.498], [4.449, 3.771, 9.415], [7.643, 7.976, 5.576], [10.337, 6.174, 9.064], [6.54, 6.491, 7.374], [8.519, 3.264, 5.206], [5.89, 8.96, 6.656], [2.552, 8.267, 10.335], [5.299, 6.483, 8.386], [2.772, 0.63, 7.177], [5.443, 5.191, 13.025], [8.229, 0.28, 11.294], [7.267, 3.893, 7.429], [9.726, 9.904, 8.647], [2.268, 2.787, 12.8], [4.418, 3.445, 7.878], [9.18, 8.419, 6.003], [9.658, 9.838, 5.327], [4.358, 3.107, 6.307], [4.987, 6.878, 5.295], [2.139, 1.494, 8.405], [0.659, 5.022, 11.76], [1.559, 10.446, 6.335], [6.296, 7.549, 14.393], [0.732, 6.16, 6.067], [6.57, 6.749, 5.786], [5.05, 8.069, 9.149], [3.713, 6.039, 5.958], [9.44, 8.628, 7.622], [3.912, 6.239, 7.562], [5.922, 0.319, 8.672], [5.24, 9.575, 7.861], [4.709, 7.853, 11.789], [8.556, 4.02, 8.384], [9.779, 0.637, 7.571], [6.695, 0.724, 11.148], [0.671, 9.881, 9.425], [2.232, 6.563, 5.565], [0.364, 2.604, 9.812], [5.205, 5.262, 9.542], [9.604, 1.334, 14.643], [8.369, 3.235, 9.778], [0.967, 8.645, 10.433], [7.074, 5.351, 5.136], [8.817, 5.601, 8.706], [0.675, 5.293, 10.162], [9.993, 3.36, 5.898], [2.027, 4.319, 12.296], [2.153, 1.834, 11.448], [3.708, 4.437, 5.61], [0.556, 8.926, 11.985], [3.584, 1.677, 6.218], [7.738, 0.88, 18.042], [7.146, 3.866, 5.804], [2.877, 3.668, 9.81], [4.343, 10.24, 10.59], [8.657, 10.022, 9.912], [4.121, 8.622, 10.515], [5.812, 2.971, 5.574], [7.822, 0.073, 21.11], [0.738, 6.524, 24.812], [7.741, 6.524, 24.804], [4.241, 10.405, 23.334], [5.99, 2.569, 24.434], [7.74, 10.407, 23.336], [5.99, 4.04, 23.042], [9.493, 6.568, 22.849], [9.49, 2.569, 24.441], [5.969, 4.94, 19.134], [9.447, 0.584, 16.966], [0.415, 6.698, 15.407], [5.883, 0.342, 17.409], [5.992, 6.568, 22.849], [9.491, 4.04, 23.05], [2.283, 1.554, 20.782], [9.173, 9.098, 17.551], [4.255, 2.553, 20.9], [9.39, 6.364, 20.498], [7.741, 5.155, 23.331], [7.736, 3.717, 24.862], [0.718, 0.18, 21.314], [0.741, 5.157, 23.337], [2.595, 6.379, 20.581], [3.126, 1.735, 16.091], [7.786, 5.37, 21.256], [7.927, 9.381, 19.275], [9.615, 1.491, 20.805], [9.298, 5.224, 18.84], [0.728, 5.747, 21.119], [2.487, 1.32, 22.852], [2.489, 9.293, 23.05], [3.884, 9.401, 19.624], [9.663, 8.357, 20.104], [2.782, 2.393, 18.708], [0.738, 10.407, 23.337], [5.992, 1.317, 22.851], [4.257, 3.844, 19.382], [2.487, 6.571, 22.853], [3.93, 10.299, 17.727], [4.24, 5.156, 23.333], [0.585, 7.155, 18.062], [4.242, 6.522, 24.807], [0.635, 1.893, 16.943], [9.489, 9.291, 23.045], [4.241, 3.714, 24.86], [5.887, 10.231, 19.498], [5.991, 9.289, 23.045], [6.074, 1.426, 20.637], [7.826, 2.554, 20.374], [4.256, 5.203, 21.197], [0.74, 1.274, 24.812], [2.127, 0.128, 19.302], [6.035, 6.316, 20.658], [2.49, 2.569, 24.437], [1.992, 8.478, 14.248], [7.739, 8.966, 24.862], [0.737, 8.967, 24.863], [0.671, 2.692, 20.67], [4.511, 7.615, 20.288], [0.596, 9.158, 18.913], [2.489, 7.819, 24.438], [4.241, 8.964, 24.861], [0.74, 3.717, 24.864], [9.864, 0.407, 19.096], [7.74, 1.274, 24.811], [0.524, 4.369, 16.581], [4.24, 1.272, 24.806], [2.49, 4.042, 23.048], [9.49, 1.32, 22.855], [5.991, 7.818, 24.434], [9.489, 7.818, 24.435], [9.436, 4.282, 14.442], [5.471, 3.435, 15.63], [5.644, 2.289, 18.662], [6.547, 8.989, 17.483], [10.263, 3.132, 15.322], [8.227, 10.204, 12.843], [2.845, 5.19, 19.058], [0.426, 6.335, 12.666], [5.286, 2.22, 14.484], [0.521, 7.963, 13.63], [2.149, 8.21, 19.843], [7.776, 8.221, 15.861], [3.821, 2.498, 13.358], [7.341, 7.576, 19.88], [5.091, 2.446, 10.166], [5.971, 6.803, 12.79], [1.072, 10.07, 17.097], [9.924, 3.967, 11.896], [7.778, 10.47, 15.527], [1.253, 2.685, 14.099], [7.436, 6.777, 11.929], [2.26, 1.134, 17.426], [7.0, 1.891, 13.81], [10.304, 6.048, 16.921], [7.707, 3.644, 18.48], [4.063, 0.062, 21.205], [8.572, 6.273, 16.576], [5.25, 0.73, 15.395], [8.868, 2.759, 16.596]]}, "structure_after_r2SCAN": {"cell_angstrom": [10.5, 10.5, 30.0], "elements": "Si Si Si Si O Si O O O O O O O O Si O Si O O O O Si Si O Si O Si Si O Si O Si O O Si O O Si Si O Si O O O Si O Si O O O O O O O O Si O O O Si O O O O O O Si O O O Si O O O O Hf Hf Hf O O Hf O Hf O Hf O O Hf O O Hf Hf O O Hf Hf O O Hf Hf O O O O Hf O O Hf O Hf O O Hf O O O O O O O Hf O O O O Hf Hf O O O O O Hf Hf O O O O O O O O Hf Hf O O O O Mo O O O Mo Mo O Gd O O O Mo O O O O O Mo O Mo Gd O O O O", "tags": "10110101010010101001100110010000001010010001110011011111001011010101111012222222211112211112212111111122111221212121221211121121221112221212222211111111111111111111111111111", "positions_angstrom": [[8.101, 0.272, 13.941], [0.029, 0.477, 6.126], [5.44, 0.848, 10.09], [1.928, 2.302, 9.799], [0.359, 4.674, 5.487], [9.555, 2.781, 10.758], [9.82, 3.483, 7.509], [9.176, 1.416, 11.506], [0.684, 6.24, 7.697], [9.794, 8.529, 14.472], [0.181, 1.954, 5.475], [3.672, 9.9, 7.779], [10.406, 7.535, 9.901], [10.15, 7.222, 5.498], [4.415, 3.768, 9.416], [7.643, 7.976, 5.576], [10.348, 6.145, 9.069], [6.54, 6.491, 7.374], [8.519, 3.264, 5.206], [5.86, 9.021, 6.548], [2.569, 8.24, 10.211], [5.299, 6.483, 8.386], [2.772, 0.63, 7.177], [5.36, 4.722, 12.417], [8.171, 0.197, 11.178], [7.267, 3.893, 7.429], [9.726, 9.904, 8.647], [2.289, 2.543, 12.693], [4.418, 3.445, 7.878], [9.18, 8.419, 6.003], [9.658, 9.838, 5.327], [4.358, 3.107, 6.307], [4.987, 6.878, 5.295], [2.139, 1.494, 8.405], [0.681, 4.877, 11.712], [1.559, 10.446, 6.335], [6.397, 6.899, 13.927], [0.732, 6.16, 6.067], [6.57, 6.749, 5.786], [5.073, 8.084, 9.064], [3.713, 6.039, 5.958], [9.44, 8.628, 7.622], [3.912, 6.239, 7.562], [5.906, 0.309, 8.637], [5.243, 9.574, 7.799], [4.706, 7.646, 11.612], [8.556, 4.02, 8.384], [9.779, 0.637, 7.571], [6.676, 0.757, 11.088], [0.626, 9.882, 9.497], [2.232, 6.563, 5.565], [0.348, 2.555, 9.836], [5.174, 5.272, 9.546], [9.583, 0.737, 14.408], [8.353, 3.194, 9.754], [0.997, 8.606, 10.436], [7.074, 5.351, 5.136], [8.817, 5.601, 8.706], [0.684, 5.219, 10.127], [9.993, 3.36, 5.898], [1.993, 4.1, 12.287], [2.214, 1.661, 11.308], [3.708, 4.437, 5.61], [0.747, 8.821, 12.035], [3.584, 1.677, 6.218], [7.733, 0.023, 17.728], [7.146, 3.866, 5.804], [2.841, 3.669, 9.795], [4.382, 10.17, 10.597], [8.57, 9.968, 9.799], [4.132, 8.569, 10.436], [5.812, 2.971, 5.574], [7.771, -0.757, 20.621], [0.686, 5.62, 24.288], [7.69, 5.619, 24.281], [4.189, 9.501, 22.811], [5.939, 1.665, 23.911], [7.689, 9.502, 22.812], [5.939, 3.136, 22.518], [9.441, 5.664, 22.326], [9.438, 1.665, 23.918], [5.859, 4.173, 18.627], [9.476, -0.154, 16.616], [0.281, 6.307, 15.203], [5.928, -0.396, 16.941], [5.94, 5.663, 22.326], [9.44, 3.136, 22.527], [2.29, 0.747, 20.318], [9.176, 8.371, 17.228], [4.205, 1.719, 20.401], [9.341, 5.628, 20.082], [7.69, 4.25, 22.808], [7.685, 2.813, 24.338], [0.655, -0.736, 20.754], [0.689, 4.252, 22.814], [2.538, 5.583, 20.079], [3.019, 0.96, 15.578], [7.738, 4.516, 20.719], [7.84, 8.55, 18.836], [9.568, 0.732, 20.344], [9.308, 4.503, 18.411], [0.68, 4.942, 20.615], [2.436, 0.416, 22.329], [2.438, 8.389, 22.527], [3.885, 8.586, 19.11], [9.573, 7.631, 19.758], [2.745, 1.628, 18.228], [0.687, 9.503, 22.814], [5.941, 0.413, 22.328], [4.186, 3.054, 18.891], [2.435, 5.667, 22.33], [3.946, 9.554, 17.216], [4.189, 4.251, 22.81], [0.509, 6.454, 17.865], [4.191, 5.618, 24.284], [0.635, 1.163, 16.53], [9.438, 8.387, 22.522], [4.19, 2.81, 24.337], [5.837, 9.417, 19.016], [5.94, 8.385, 22.522], [6.029, 0.588, 20.155], [7.774, 1.734, 19.984], [4.191, 4.36, 20.686], [0.688, 0.37, 24.289], [2.208, -0.649, 18.87], [5.973, 5.493, 20.164], [2.439, 1.664, 23.914], [2.146, 8.125, 14.318], [7.687, 8.061, 24.339], [0.686, 8.062, 24.339], [0.67, 1.864, 20.323], [4.48, 6.787, 19.78], [0.562, 8.505, 18.708], [2.438, 6.915, 23.915], [4.19, 8.06, 24.338], [0.689, 2.813, 24.341], [9.954, -0.196, 18.631], [7.689, 0.37, 24.288], [0.542, 3.795, 16.298], [4.188, 0.368, 24.283], [2.439, 3.137, 22.525], [9.438, 0.416, 22.332], [5.939, 6.913, 23.911], [9.438, 6.914, 23.912], [9.295, 3.621, 14.312], [5.47, 2.997, 15.561], [5.62, 1.478, 18.211], [6.522, 8.212, 17.009], [10.246, 2.507, 15.131], [8.151, 9.867, 12.584], [2.812, 4.425, 18.546], [0.527, 6.217, 12.59], [5.316, 1.886, 14.297], [0.654, 7.771, 13.627], [2.144, 7.46, 19.458], [7.843, 7.537, 15.45], [3.846, 2.289, 13.227], [7.306, 6.718, 19.394], [5.029, 2.417, 10.138], [5.948, 6.336, 12.293], [1.059, 9.31, 16.777], [9.886, 3.905, 11.864], [7.623, 9.92, 15.245], [1.228, 2.235, 13.894], [7.365, 6.342, 11.346], [2.275, 0.322, 16.965], [7.064, 1.569, 13.696], [10.225, 5.431, 16.66], [7.669, 2.942, 18.136], [4.057, -0.794, 20.722], [8.479, 5.586, 16.293], [5.241, 0.318, 15.045], [8.879, 2.05, 16.414]]}, "run_times": ["melt and quench of 2 cells with the learned potential PET-MAD, 64 runs (173 atoms): 2,677 to 6,083 s each on 4 vCPUs (AMD EPYC, Intel Xeon).", "r²SCAN relaxation in VASP, 128 runs (173 atoms): 1,698 to 10,120 s each on 16 vCPUs (AMD EPYC, Intel Xeon).", "HSE06 single point in VASP, 4 runs (173 atoms): 1,449 to 2,208 s each on 16 vCPUs (AMD EPYC, Intel Xeon)."]}